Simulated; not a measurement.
{"formula": "SrLa2Co", "space_group": "R-3m", "property": "a calculation that gave no result", "of": {"calculation": "magnetocrystalline anisotropy", "settings": {"functional": "r2SCAN", "self-consistent": false}}, "method": {"name": "magnetocrystalline anisotropy, for the crystal as relaxed in r²SCAN", "program": "dft"}, "notes": ["The remaining notes are on the crystal's structure and ground state.", "r²SCAN puts the magnetic metals Cr, Fe and Co too low in energy beside many of their compounds, so one that has been made can seem unstable, most of all where that element is among its competing phases."], "caution": "The crystal's structure or ground state is in some doubt; see the notes after the results.", "structure": {"cell": {"a": 4.111, "c": 30.48}, "sites": [["Sr", "3a", 0, 0, 0], ["La", "6c", 0, 0, 0.2139], ["Co", "3b", 0, 0, 0.5]], "relaxed_in": "r²SCAN", "starting_structure": "a calculated one from the Alexandria database"}, "ground_state": {"method": "r²SCAN", "program": "dft", "energy_above_hull_meV_per_atom": 97, "magnetic_order": "ferromagnetic", "kind_of_order_is_decided_in_this_method": false}, "notes_on_the_results": {"notes": ["The anisotropy is not settled, since the spins' response to spin–orbit coupling could not be solved.", "The remaining notes are on the crystal's structure and ground state.", "Another structure of this formula, one from Alexandria in space group R3m, lies 7 meV per atom below the crystal.", "The magnetic order is undecided, since the lowest states are too close to rank with confidence. DFT often gives a metal weak moments that the real one lacks, so this one's may not be real."]}, "run_times": {"this_calculation": ["r²SCAN single point with force-theorem magnetic anisotropy, stopped by an error, 2 runs (4 atoms, 392 k-points, spin-polarised): 29 to 54 s each on 16 vCPUs."]}}